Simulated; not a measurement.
{"formula": "C4H8AgNO3S2", "space_group": "P2_1/c", "property": "refractive index and optical absorption", "method": {"name": "r²SCAN+rVV10 by independent particles, moved to HSE06's gap, without excitons, local fields, phonons or spin–orbit coupling", "program": "dft", "known_error": "In our tests on 54 crystals with direct gaps over 1.2 eV, it missed the refractive index measured below the gap by 3% on average, while Abbe numbers were about a quarter too high, and absorption near the edge was often only half the measured."}, "notes": ["Local fields would lower the index and the absorption most for light polarised perpendicular to its chains.", "The onsets share the error of HSE06's gap. In our tests on 80 compounds of Cu or Ag, HSE06 missed the measured gap by 0.35 eV on average, and was usually too narrow.", "The remaining notes are on the crystal's structure and ground state.", "r²SCAN+rVV10 puts Cu's and Ag's filled d levels too high, so such a compound's gap is typically 0.6 to 1.1 eV too narrow, and can close."], "structure": {"cell": {"a": 6.729, "b": 7.774, "c": 17.143, "beta": 113.03}, "sites": [["Ag", "4e", 0.2166, 0.0128, 0.0027], ["C", "4e", 0.0162, 0.1716, 0.3552], ["C", "4e", 0.1448, 0.6327, 0.1053], ["C", "4e", 0.1774, 0.5093, 0.6985], ["C", "4e", 0.3655, 0.7112, 0.1537], ["O", "4e", 0.1857, 0.7168, 0.8738], ["O", "4e", 0.4678, 0.7168, 0.4867], ["O", "4e", 0.4916, 0.1643, 0.6209], ["N", "4e", 0.3864, 0.7201, 0.9124], ["H", "4e", 0.0457, 0.6286, 0.2108], ["H", "4e", 0.0822, 0.6746, 0.0389], ["H", "4e", 0.1702, 0.108, 0.3897], ["H", "4e", 0.1544, 0.1298, 0.1963], ["H", "4e", 0.1655, 0.493, 0.1059], ["H", "4e", 0.2443, 0.556, 0.7639], ["H", "4e", 0.428, 0.6729, 0.2204], ["H", "4e", 0.4795, 0.6721, 0.1263], ["S", "4e", 0.0861, 0.1027, 0.8552], ["S", "4e", 0.3714, 0.5553, 0.6529]], "relaxed_in": "r²SCAN+rVV10", "starting_structure": "a measured one from the Crystallography Open Database"}, "values": {"refractive_index_at_long_wavelengths": 1.8, "electronic_permittivity": 3.23, "refractive_index_at_589_nm": 1.84, "refractive_index_at_589_nm_by_polarisation": {"along b": 1.77, "at 11° from c": 1.84, "at 12° from a": 1.9}, "birefringence_at_long_wavelengths": 0.106, "birefringence_at_589_nm": 0.127, "abbe_number": 28, "onset_of_direct_absorption_at_1_per_μm_eV": 4.01, "onset_above_band_gap_eV": 0.14, "onset_of_direct_absorption_at_10_per_μm_eV": 4.12, "direct_absorption_at_589_nm_per_μm": 0, "efficiency_of_an_ideal_solar_cell_0.5_μm_thick_by_direct_absorption_percent": 0.0}, "ground_state": {"method": "r²SCAN+rVV10", "program": "dft", "energy_above_hull_meV_per_atom": 391, "magnetic_order": "none"}, "notes_on_the_results": {"notes": ["Every transition is moved up by 0.99 eV, which makes the least direct gap 3.88 eV, as in HSE06. That is also its band gap.", "The transition across r²SCAN+rVV10's least direct gap, at Γ, is weak: its Kane energy 2|p|²/m is 0.09 eV, as a mean over polarisations. The first transition at that point whose mean Kane energy is 1 eV or more lies 1.64 eV higher.", "Some polarisation reaches 1 per μm at 3.99 eV, and at 4.24 eV all of them do, a spread of 0.24 eV. The first polarisation lies at 5° from a and the last nearly perpendicular to the ab plane, 88° apart.", "Up to 11 eV, the mean ε₂, smoothed by 0.1 eV, has peaks of 0.75 at 4.2 eV, 3.5 at 6.1 eV, 3.9 at 6.5 eV and 3.4 at 10.8 eV."]}, "run_times": {"this_property": ["HSE06 single point with band energies (76 atoms, 8 k-points, bands at 4 k-points): 43 s on 32 vCPUs (AMD EPYC).", "r²SCAN+rVV10 single point with independent-particle optics (76 atoms, 24 k-points, 12-point k-mesh for the optics, 349 bands, k·p interpolation between the k-points): 59 s on 16 vCPUs (AMD EPYC).", "r²SCAN+rVV10 single point with independent-particle optics (76 atoms, 24 k-points, 1 k-point for the optics, 109 empty bands): 46 s on 16 vCPUs (AMD EPYC).", "Together these used 51 vCPU-minutes."]}}